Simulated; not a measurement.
{"formula": "CsHBrF", "space_group": "Pm", "property": "orbital make-up of the electronic states", "method": {"name": "r²SCAN+rVV10, with Löwdin's projections of the states", "program": "our DFT code", "known_error": "In our tests on 61 crystals, our DFT code and VASP agreed within 0.05 eV on a centre and 1 point on a share nine times in ten, but another choice of orbitals often changes a share by 10 to 60% of itself, and typically moves a centre by 0.1 eV, or by 0.3 for an early metal's d and 0.7 for a metal's p."}, "notes": ["Our DFT code projects the states on free atoms' orbitals, made orthogonal by Löwdin's method, and our own script averages over energy, so counts and shares are approximate.", "A shell's centre is the mean energy of the middle 80% of its filled states, over all its element's atoms, and its marks are the means around their 10% and 90% points. Its count includes its share of the bonds, so a formally empty shell has one too.", "What a shell has below the lowest energy that is counted, as in the 2s bands of N, O and F, is left out, so its count can be short.", "Energies are from the valence-band top, and states are counted down to −12 eV, or −17 for Cs 5p. A shell may have gaps between its marks, so its centre is a mean and needn't be a level. Weight in a distant band can pull a mark far out, and the centre too.", "The shares of the highest filled and the lowest empty state are means over any states that are degenerate with them. Those within 0.3 eV can differ, since a flatter band nearby can outweigh that state.", "The empty d shell of Cs isn't projected on, so the other atoms' shares take in part of that weight.", "These states are calculated without spin–orbit coupling, which would split Br 4p and Cs 5p.", "The remaining notes are on the crystal's structure and ground state.", "The gap of a halide in r²SCAN+rVV10 is typically 25 to 35% too narrow, by our tests."], "caution": "Some of these results are doubtful; see the notes after them.", "structure": {"cell": {"a": 5.768, "b": 4.194, "c": 4.34, "beta": 107.52}, "sites": [["Cs", "1a", 0, 0, 0], ["H", "1b", 0.3433, 0.5, 0.5489], ["Br", "1b", 0.6054, 0.5, 0.3462], ["F", "1b", 0.1848, 0.5, 0.5913]], "relaxed_in": "r²SCAN+rVV10", "starting_structure": "a calculated one from the Alexandria database"}, "values": {"filled_shells": {"Cs 5p": {"electrons_per_atom": 6.0, "centre_eV": -6.8, "lower_mark_eV": -7.3, "upper_mark_eV": -6.3}, "H 1s": {"electrons_per_atom": 0.3, "centre_eV": -6.6, "lower_mark_eV": -7.9, "upper_mark_eV": -1.0}, "Br 4p": {"electrons_per_atom": 5.7, "centre_eV": -0.69, "lower_mark_eV": -1.2, "upper_mark_eV": -0.2}, "F 2p": {"electrons_per_atom": 5.6, "centre_eV": -4.93, "lower_mark_eV": -7.8, "upper_mark_eV": -3.9}}, "shares_within_0.3_eV_of_the_valence_band_top_percent": {"Br 4p": 98, "the rest": 1}, "shares_within_0.3_eV_of_the_conduction_band_bottom_percent": {"H 1s": 4, "Br 4p": 2, "F 2p": 1, "the rest": 94}, "shares_of_the_highest_filled_state_percent": {"Br 4p": 99, "the rest": 1}, "shares_of_the_lowest_empty_state_percent": {"H 1s": 4, "the rest": 96}}, "ground_state": {"method": "r²SCAN+rVV10", "program": "our DFT code", "energy_above_hull_meV_per_atom": 19, "magnetic_order": "none"}, "notes_on_the_results": {"notes": ["The highest energy at which Cs 5p holds most of the states is −6.45 eV, and the next band begins 2.15 eV above that.", "The rest of the states lies in shells that aren't named, such as most elements' outer s, or in no orbital, as between the atoms. At the conduction-band bottom it is so large that the named shells are a poor description. Most metals' empty p shells aren't projected on, so their neighbours' counts and shares take in part of that weight.", "The remaining notes are on the crystal's structure and ground state.", "The crystal's relaxation moved far from the starting structure.", "The crystal's strongest bonds, judged by their lengths, formed layers before its relaxation, and now form a three-dimensional network."]}, "run_times": {"this_property": ["Our DFT code, r²SCAN+rVV10 single point with density of states (4 atoms, 180 k-points, 1,820-point k-mesh for the density of states): 19 s on 16 vCPUs (Intel Xeon)."]}}